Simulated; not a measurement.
{"property": "energy of a planar fault", "host": "SiC", "host_structure": "4H", "fault": "single Shockley stacking fault (3,1) on (0 0 0 1)", "series": ["The single Shockley stacking fault (3,1) on (0 0 0 1) in 4H crystals", "Planar faults in 4H-SiC"], "definition": "The energy is the excess over the perfect crystal, for each unit of the fault's area. The fault's numbers are Zhdanov's, counted towards the Si face.", "method": "r²SCAN, with plane waves and PAW, in a periodic cell of 40 atoms with no vacuum, and one fault in its 50 Å. The stacking defines the structure, so none was searched for. The atoms and the cell relaxed along the normal, keeping the threefold symmetry. The plane waves faded out smoothly about a cutoff of 390 eV, with Gaussian smearing of 0.01 eV, and energies are taken to zero width. It was relaxed on 9×9×1 k-points, and its energy is on 15×15×1. The DFT code's search for lower electronic states ran on each final structure, and included magnetic ones. HSE06, PBEsol and LDA repeated it as single points on r²SCAN's structures, at 390, 390 and 390 eV. The structures were scaled by 1.000 for PBEsol and 0.994 for LDA, which brings the pure host to that functional's own volume. HSE06 took the coarser mesh, and its energies add r²SCAN's change from that to the finer one. TASK gave band edges alone. There is no spin–orbit coupling, and no vibration or temperature. Neighbours are listed out to 2.30 Å, or to 1.22 times the nearest one's distance if that is more.", "known_errors": "Against measured intrinsic, I2 and single Shockley faults in 20 semiconductors, the median error was 10% (6 mJ/m²) in r²SCAN, 11% in HSE06, 18% in PBEsol and 29% in LDA. r²SCAN missed by a factor of 1.7 to 4.6 in ZnO, where it was low, and in GaN, InN, BeO, ZnS and ZnSe, where it was high. Other stackings' energies weren't checked. Cells half as long again moved 14 faults' energies by 1.2 mJ/m² (0.5%) on average, and at most by 9 (2.5%).", "fault_energy_mJ_per_m2": {"r2SCAN": 15.0, "HSE06": 14.7, "PBEsol": 17.4, "LDA": 17.8}, "agreement": "The methods agree on the sign. They span 3.1, or 19% of their mean size.", "beyond_DFT": {"about": "The random-phase approximation on r²SCAN's orbitals, in the DFT code, for unrelaxed and evenly spaced layers in a cell of 16 atoms, on 11×11×2 k-points, at 570 eV with screening to 300. The estimate adds its difference from r²SCAN there to r²SCAN's relaxed energy. On 19 measured faults such estimates had a median error of 16% (4 mJ/m²), against about 10% for r²SCAN.", "in_that_cell_mJ_per_m2": {"r2SCAN": 14.5, "RPA": 12.0}, "RPA_estimate_mJ_per_m2": 12.4}, "band_edges": {"about": "These are one-electron levels of the repeated cell, with no exciton. Each shift is from the perfect crystal's edge, aligned by the atoms' potentials midway between faults, and a narrowing over the gap means that the bands overlap. r²SCAN looked for the edges at the crystal's valleys and along lines of the plane's zone, and the other functionals took its best k-points, which are in the cell's first two reciprocal vectors. A share is a level's within 8 Å of a fault's middle, where 30% of the atoms lie. A level that the fault binds weakly or repels depends on the faults' spacing, and on the field that their steps of potential leave between them. A shift away from the gap comes from the repetition, and a lone fault has none. Against 12 measured falls of an exciton's energy at stacking faults, HSE06's narrowing had a median error of 23% (0.03 eV). It was within 15% for six of seven faults in 4H-SiC and 78% too large for the (4,1) fault, and 31 to 52% too small in GaN, ZnO and GaAs. Other boundaries' levels weren't checked. Cells half as long again moved five narrowings by 0.02 eV (14%) on average, and more than doubled 3C-SiC's, which is polar.", "HSE06": {"perfect_gap_eV": 3.139, "narrowing_eV": 0.224, "last_filled_level": {"shift_eV": -0.003, "share_near_a_fault": 0.2, "k_in_the_plane": [0.0, 0.0]}, "first_empty_level": {"shift_eV": -0.228, "share_near_a_fault": 0.94, "k_in_the_plane": [0.5, 0.0]}}, "r2SCAN": {"perfect_gap_eV": 2.607, "narrowing_eV": 0.21, "last_filled_level": {"shift_eV": -0.003, "share_near_a_fault": 0.19, "k_in_the_plane": [0.0, 0.0]}, "first_empty_level": {"shift_eV": -0.213, "share_near_a_fault": 0.94, "k_in_the_plane": [0.5, 0.0]}}, "TASK": {"perfect_gap_eV": 2.961, "narrowing_eV": 0.225, "last_filled_level": {"shift_eV": -0.004, "share_near_a_fault": 0.18, "k_in_the_plane": [0.0, 0.0]}, "first_empty_level": {"shift_eV": -0.229, "share_near_a_fault": 0.94, "k_in_the_plane": [0.5, 0.0]}}, "agreement_on_the_narrowing": "The methods agree on the sign. They span 0.015, or 7% of their mean size."}, "rise_in_an_electron's_potential_energy_across_the_fault_towards_the_cation_face_eV": {"r2SCAN": -0.002, "HSE06": -0.002, "PBEsol": -0.001, "LDA": -0.001}, "at_the_fault_r2SCAN": {"energy_for_each_cell_of_the_plane_meV": 7.7, "area_of_that_cell_ang2": 8.2, "on_the_coarser_mesh_mJ_per_m2": 15.0, "expansion_along_the_normal_ang": 0.001, "layers_by_cubic_or_hexagonal_stacking": "hchchchchcchhchchchc", "nearest_inequivalent_atoms": [{"element": "C", "height_ang": -4.09, "stacking": "hexagonal", "neighbours_ang": "3 Si at 1.883, 1 Si at 1.895", "bader_charge_e": -2.89}, {"element": "Si", "height_ang": -3.47, "stacking": "cubic", "neighbours_ang": "3 C at 1.883, 1 C at 1.889", "bader_charge_e": 2.9}, {"element": "C", "height_ang": -1.58, "stacking": "cubic", "neighbours_ang": "3 Si at 1.884, 1 Si at 1.889", "bader_charge_e": -2.89}, {"element": "Si", "height_ang": -0.95, "stacking": "cubic", "neighbours_ang": "3 C at 1.884, 1 C at 1.889", "bader_charge_e": 2.89}, {"element": "C", "height_ang": 0.94, "stacking": "cubic", "neighbours_ang": "4 Si at 1.886", "bader_charge_e": -2.89}, {"element": "Si", "height_ang": 1.57, "stacking": "hexagonal", "neighbours_ang": "3 C at 1.885, 1 C at 1.894", "bader_charge_e": 2.89}, {"element": "C", "height_ang": 3.46, "stacking": "hexagonal", "neighbours_ang": "3 Si at 1.885, 1 Si at 1.894", "bader_charge_e": -2.89}, {"element": "Si", "height_ang": 4.09, "stacking": "hexagonal", "neighbours_ang": "3 C at 1.885, 1 C at 1.894", "bader_charge_e": 2.89}]}, "perfect_crystal_r2SCAN": {"space_group": "P6_3mc (186)", "unstrained_cell_to_which_the_indices_refer": {"a_ang": 3.078, "b_ang": 3.078, "c_ang": 10.076, "alpha": 90.0, "beta": 90.0, "gamma": 120.0}, "bulk_modulus_at_fixed_shape_and_sites_GPa": 227, "unstrained_gap_eV": 2.61, "atoms": [{"element": "C", "neighbours_ang": "3 Si at 1.883, 1 Si at 1.895", "bader_charge_e": -2.89}, {"element": "Si", "neighbours_ang": "3 C at 1.883, 1 C at 1.889", "bader_charge_e": 2.9}, {"element": "C", "neighbours_ang": "4 Si at 1.887", "bader_charge_e": -2.89}, {"element": "Si", "neighbours_ang": "3 C at 1.886, 1 C at 1.895", "bader_charge_e": 2.89}]}, "structure_r2SCAN": {"space_group": "R3m (160)", "cell_ang": [[3.078, 0.0, 0.0], [1.539, 2.665, 0.0], [-1.539, -0.888, 50.383]], "atoms_ang": ["Si 0.000 0.000 0.000", "C 0.000 0.000 1.895", "Si 1.539 0.888 2.519", "C 1.539 0.888 4.408", "Si 3.078 1.777 5.039", "C 3.078 1.777 6.933", "Si 1.539 0.888 7.557", "C 1.539 0.888 9.446", "Si 0.000 0.000 10.077", "C 0.000 0.000 11.972", "Si 1.539 0.888 12.595", "C 1.539 0.888 14.484", "Si 3.078 1.777 15.115", "C 3.078 1.777 17.010", "Si 1.539 0.888 17.634", "C 1.539 0.888 19.522", "Si 0.000 0.000 20.153", "C 0.000 0.000 22.048", "Si 1.539 0.888 22.672", "C 1.539 0.888 24.561", "Si 3.078 1.777 25.187", "C 3.078 1.777 27.076", "Si 0.000 0.000 27.707", "C 0.000 0.000 29.601", "Si 3.078 1.777 30.231", "C 3.078 1.777 32.125", "Si 0.000 0.000 32.750", "C 0.000 0.000 34.638", "Si 1.539 0.888 35.269", "C 1.539 0.888 37.164", "Si 0.000 0.000 37.788", "C 0.000 0.000 39.676", "Si 3.078 1.777 40.307", "C 3.078 1.777 42.202", "Si 0.000 0.000 42.826", "C 0.000 0.000 44.715", "Si 1.539 0.888 45.346", "C 1.539 0.888 47.240", "Si 0.000 0.000 47.864", "C 0.000 0.000 49.753"]}, "run_times": ["r²SCAN relaxation of the perfect crystal, in the DFT code (8 atoms): 12 s on 8 vCPUs (AMD EPYC).", "r²SCAN relaxation of a fault, with single points of it and of the perfect crystal, in the DFT code (40 atoms): 89 s on 16 vCPUs (AMD EPYC).", "HSE06 single points on r²SCAN's structures, in the DFT code (40 atoms): 580 s on 16 vCPUs (AMD EPYC).", "PBEsol search for the perfect crystal's volume, in the DFT code (8 atoms): 4 s on 8 vCPUs (AMD EPYC).", "PBEsol single points on r²SCAN's structures, in the DFT code (40 atoms): 38 s on 16 vCPUs (AMD EPYC).", "LDA search for the perfect crystal's volume, in the DFT code (8 atoms): 5 s on 8 vCPUs (AMD EPYC).", "LDA single points on r²SCAN's structures, in the DFT code (40 atoms): 38 s on 16 vCPUs (AMD EPYC).", "TASK single points on r²SCAN's structures, in the DFT code (40 atoms): 77 s on 16 vCPUs (AMD EPYC).", "r²SCAN single points with the RPA's energy, on short unrelaxed cells, in the DFT code (16 atoms): 33 s on one H200."]}